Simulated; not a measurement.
{"formula": "La5ScAg6", "space_group": "Immm", "property": "optical response and colour of a metal", "method": {"name": "r²SCAN", "program": "dft", "known_error": "In our tests on 21 metals, its reflectance near 633 nm missed the measured one by 4 percentage points in the median, but by 19 to 28 in copper, TiN and AuAl₂, and in an earlier test by 38 in VN."}, "notes": ["The spectrum is that of independent particles, without local fields or spin–orbit coupling. The free electrons' damping isn't calculated, but taken as 0.1 eV. The transitions between bands are smeared by 0.1 eV, and their lifetimes, which would smooth peaks and dips, are left out.", "A reflectance is a flat surface's at normal incidence, and the colour is that of its mirror reflection in daylight. They and ε are means over polarisations. The film is free-standing and has that mean ε, and the sunlight is AM1.5G. The sphere is far smaller than the wavelength, and a value for a range is a mean over photon energy. The dip is the lowest clear local minimum from 390 to 750 nm, and its place is only rough.", "r²SCAN puts the filled d bands of Ag too high, so any transitions from them begin too low, in a true metal by some tenths of an eV. r²SCAN misplaces the f levels of La, so the transitions from or to them are unreliable.", "The lowest plasmon is taken as the first energy at which ε₁ rises through zero with an ε₂ under 2, or under 5 if that zero is sharp. The strongest peak of energy loss can lie far higher. Over 8 eV ε₁ often grazes zero, so the plasmon can be many eV wide, and another zero could have counted. Its energy hasn't been tested against measurement."], "values": {"unscreened_plasma_energy_of_free_electrons_eV": 3.27, "least_unscreened_plasma_energy_over_polarisations_eV": 3.2, "polarisation_of_plasmon_and_onset": "none, as they are those of the mean ε", "lowest_plasmon_eV": 10.77, "interband_onset_eV": null, "reflectance_percent": {"450 nm": 45, "550 nm": 49, "633 nm": 53, "650 nm": 54}, "permittivity_at_633_nm": {"ε1": -3.9, "ε2": 11}, "dip_in_reflectance": {"wavelength_nm": 570, "reflectance_percent": 47}, "interband_ε2": {"0.5 eV": 76, "0.75 eV": 42, "1 eV": 26, "1.25 eV": 19, "1.5 eV": 16, "2 eV": 11, "3 eV": 7.9, "5 eV": 4.8}, "plasmonic_quality_−ε1/ε2_at_633_nm": 0.34, "colour_CIELAB": {"L*": 76, "a*": -2, "b*": 4, "C*": 5}, "sunlight_absorbed_by_an_opaque_piece_percent": 40, "daylight_through_a_10_nm_film_percent": 36, "width_of_hyperbolic_range_eV": 0.0, "absorption_of_a_small_sphere_in_water_um2_per_um3": {"400 to 700 nm": 26, "700 to 1350 nm": 7.2}, "mean_interband_ε2_from_800_to_2500_nm": 32}, "structure": {"cell": {"a": 5.229, "b": 7.599, "c": 15.857}, "sites": [["La", "2a", 0, 0, 0], ["La", "4i", 0, 0, 0.3256], ["La", "4j", 0.5, 0, 0.1639], ["Sc", "2d", 0.5, 0, 0.5], ["Ag", "4h", 0, 0.2106, 0.5], ["Ag", "8l", 0, 0.2739, 0.1517]], "relaxed_in": "r²SCAN", "starting_structure": "a calculated one from the Alexandria database"}, "ground_state": {"method": "r²SCAN", "program": "dft", "energy_above_hull_meV_per_atom": 28, "magnetic_order": "none"}, "notes_on_the_results": {"notes": ["The free electrons' plasma energy is 3.27 eV (3.4 along a, 3.2 along b and 3.2 along c). The mean ε₁ first rises through zero at 4.60 eV, but with an ε₂ of 4.7 that is too damped to count as a plasmon. With such a loss a zero counts only if its width is under a fifth of its energy, and this one's width is 2.50 eV. The lowest zero that is sharp, or has little loss, is the plasmon at 10.77 eV.", "Up to 8 eV, the mean ε₂ of the transitions between bands has a local peak of 6.9 at 5.6 eV. It is already over 1 at 0.3 eV, the lowest energy that is looked at, so no onset is given. A clear window, in which it stays under 1 just above the plasmon, is looked for only where the plasmon lies under 5 eV.", "At 633 nm, depending on the polarisation, it reflects 51% along a, 55% along b and 52% along c, a contrast of 4 points.", "Between 0.5 and 5 eV, a small sphere of it in water absorbs with its most prominent peak at 4.48 eV, where its cross-section for each volume is 70 μm² per μm³ and ε is −0.66 + 5.2i for the polarisation that absorbs most. The sphere's plasmon needs ε₁ near −3.5 and a small ε₂.", "From 5.63 eV to 5.79 eV, ε₁ is negative for one polarisation and positive for another, and that is the widest of several such stretches. But to count as hyperbolic it has to be larger in size than ε₂ in both, and no such range is 0.05 eV wide. Within that stretch it comes nearest at 5.73 eV, where ε is −0.37 + 6.6i along a, 0.44 + 7.1i along b and −0.02 + 6.9i along c."]}, "run_times": {"this_property": ["r²SCAN single point with independent-particle optics (12 atoms, 192 k-points, 96-point k-mesh for the optics, 243 bands, k·p interpolation between the k-points): 3.8 min on 4 vCPUs (AMD EPYC)."]}}